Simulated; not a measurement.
{"formula": "Ti8Pd3Ag", "space_group": "P4/mmm", "property": "electric field gradients and quadrupole couplings", "method": {"name": "r²SCAN", "program": "our DFT code", "known_error": "In our tests on 74 crystals, 83 quadrupole couplings of various elements lay typically 10% from the measured ones, and within 25% four times in five, though small ones can be far off."}, "notes": ["The gradients are for atoms at rest. Vzz is the tensor's principal value of largest size. A coupling is the size of eQVzz/h, for the isotope's tabulated quadrupole moment Q (Stone, IAEA, INDC(NDS)-0833, 2021). A site's number counts its element's sites in the structure's order."], "caution": "Some of these results are doubtful; see the notes after them.", "values": {"sites": {"Ti1": {"Vzz_1e21_V_per_m2": 1.86, "asymmetry": 0.0, "Vzz_axis": "along c", "isotope": "49Ti", "quadrupole_coupling_size_MHz": 11.1, "highest_NQR_line_MHz": 2.38}, "Ti2": {"Vzz_1e21_V_per_m2": 0.86, "asymmetry": 0.0, "Vzz_axis": "along c", "isotope": "49Ti", "quadrupole_coupling_size_MHz": 5.11, "highest_NQR_line_MHz": 1.09}, "Ti3": {"Vzz_1e21_V_per_m2": 1.79, "asymmetry": 0.0, "Vzz_axis": "along c", "isotope": "49Ti", "quadrupole_coupling_size_MHz": 10.7, "highest_NQR_line_MHz": 2.29}, "Ti4": {"Vzz_1e21_V_per_m2": 1.57, "asymmetry": 0.0, "Vzz_axis": "along c", "isotope": "49Ti", "quadrupole_coupling_size_MHz": 9.38, "highest_NQR_line_MHz": 2.01}, "Pd1": {"Vzz_1e21_V_per_m2": -6.7, "asymmetry": 0.0, "isotope": "105Pd", "quadrupole_coupling_size_MHz": 107, "highest_NQR_line_MHz": 32.1}, "Pd2": {"Vzz_1e21_V_per_m2": -6.96, "asymmetry": 0.0, "isotope": "105Pd", "quadrupole_coupling_size_MHz": 111, "highest_NQR_line_MHz": 33.3}, "Ag": {"Vzz_1e21_V_per_m2": -7.29, "asymmetry": 0.0}}}, "structure": {"cell": {"a": 3.072, "c": 20.675}, "sites": [["Ti", "2g", 0, 0, 0.1637], ["Ti", "2g", 0, 0, 0.3238], ["Ti", "2h", 0.5, 0.5, 0.08], ["Ti", "2h", 0.5, 0.5, 0.4087], ["Pd", "1a", 0, 0, 0], ["Pd", "2h", 0.5, 0.5, 0.2439], ["Ag", "1b", 0, 0, 0.5]], "relaxed_in": "r²SCAN", "starting_structure": "a guess, made by putting other elements into another crystal's structure, and relaxing or resizing it with learned potentials"}, "ground_state": {"method": "r²SCAN", "program": "our DFT code", "energy_above_hull_meV_per_atom": 7, "magnetic_order": "none"}, "notes_on_the_results": {"notes": ["The gradient at Pd1 and Pd2 is what is left of large parts that cancel. In our repeats of gradients over 0.3 × 10²¹ V/m² that passed our other checks, our DFT code's and VASP's sizes differed by over a quarter at 3 of 36 sites of Pd and 12 of 55 of Pt.", "At Pd1, Pd2 and Ag, a coarser mesh of k-points may change the gradient by up to a quarter, or by 0.04 × 10²¹ V/m² where it is small."]}, "run_times": {"this_property": ["Our DFT code, r²SCAN single point with electric field gradients (12 atoms, 968 k-points): 24 s on 16 vCPUs (Intel Xeon).", "Our DFT code, r²SCAN single point with electric field gradients (12 atoms, 512 k-points): 39 s on 4 vCPUs (Intel Xeon).", "Together these used 9.0 vCPU-minutes."]}}